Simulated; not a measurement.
{"formula": "BaSm2PtO5", "space_group": "P4/mbm", "property": "point defect", "of": {"defect": "Pm on Sm's site"}, "method": {"name": "HSE06 supercell at one k-point, with the atoms held where r²SCAN left them after a search in PBEsol, and corrected for its size, with the 4f electrons of Pm held in the core, as many as Pm³⁺ has", "program": "VASP 6.6.1, with our DFT code for the band gap and the permittivities, and pydefect 0.10.1 for the correction", "known_error": "This sort of defect wasn't checked systematically, but donors' levels deeper than 0.1 eV were 0.3 eV from measured ones on average, and anion vacancies' 0.5 eV; any level at which the 4f shell of Pm gains or loses an electron is missing, and so is any charge that needs one."}, "notes": ["Charges from +2 to −4 were calculated, in a supercell of 72 atoms whose images lie 11.1 Å apart. There, at one mean-value k-point, away from Γ, VASP relaxed 26 defect structures with PBEsol, and then, with r²SCAN, the best at each charge that the defect held. A relaxation stops, often at its first step in the second functional, once it is predicted to gain under 4 meV more in the first or 8 meV in the second, and that gain is counted. One that runs out of steps may have up to 50 meV left. The size correction (after Kumagai and Oba) uses a static permittivity of 23 to 24 by axis.", "An electron that might trap itself beside it wasn't sought.", "The remaining notes are on the crystal's structure and ground state.", "Sm is calculated as trivalent, with its 4f electrons held in the core, so their moment and levels are left out. Its PAW file is pslibrary's, regenerated with an added f projector that was set by agreement with VASP.", "Sm's empty 4f level may really lie below the conduction band, and narrow the gap.", "The gap in r²SCAN is usually too narrow, unless a real 4f level lies inside it.", "With spin–orbit coupling a gap in r²SCAN is usually too narrow, so it needn't be nearer the real one than the gap without.", "The ground state's values with spin–orbit coupling are our DFT code's without it, plus the changes that VASP finds in r²SCAN, since our DFT code can't add it with our PAW files that hold 4f electrons in the core."], "caution": "Some of these results are doubtful; see the notes after them.", "values": {"stable_charges": null, "transition_levels": null}, "structure": {"cell": {"a": 6.683, "c": 5.915}, "sites": [["Ba", "2a", 0, 0, 0], ["Sm", "4h", 0.1734, 0.6734, 0.5], ["Pt", "2d", 0, 0.5, 0], ["O", "2b", 0, 0, 0.5], ["O", "8k", 0.3603, 0.8603, 0.256]], "relaxed_in": "r²SCAN", "starting_structure": "a measured one from the Crystallography Open Database"}, "ground_state": {"method": "r²SCAN", "program": "our DFT code", "energy_above_hull_meV_per_atom": 0, "magnetic_order_without_4f_moments": "none"}, "notes_on_the_results": {"notes": ["VASP then ran HSE06 on six of the defect's structures and on the perfect cell, with the atoms held. Those are the states that were stable in r²SCAN or might become so, and the hybrid hasn't tested any other charge. The valence-band top is the perfect cell's highest level, moved by r²SCAN's step from its k-point to the true top, and the gap of 3.9 eV is HSE06's by our DFT code. These values leave out spin–orbit coupling, which narrows the ground state's gap by 0.14 eV. The 4f electrons of Sm are held in the core, so any band edge, level or trapping that they would bring is left out.", "Its levels in HSE06 aren't settled, since the study in r²SCAN, with self-interaction taken out, traps a hole on it, and the hybrid binds it less than that study does, and by under 0.6 eV if at all, on a structure from that study.", "Counting from the valence-band top, the study from r²SCAN's energies, in the same gap, has (+1/0) at 0.43 eV; (0/−2) at 3.61 eV; (−2/−4) at 3.74 eV. That study's energy at a charge of +1 isn't plain r²SCAN's, whose self-interaction tends to spread a carrier. The trapped hole's energy is taken from its orbital, as calculated in the same structure without that carrier. Not all of that study's levels are settled.", "These further numbers aren't settled. By HSE06's own states, at +1, 0, −1, −2, −3 and −4, (+1/0) lies 0.19 eV above the valence-band top, (0/−2) lies 0.31 eV below the conduction-band bottom and (−2/−4) lies 0.18 eV below the conduction-band bottom.", "The remaining notes are on the crystal's structure and ground state.", "The ground state's band edges weren't searched for again with spin–orbit coupling, so its gap with that may be too wide."]}, "run_times": {"this_property": ["Our DFT code, r²SCAN single point (18 atoms, 36 k-points): 8 s on 4 vCPUs (AMD EPYC).", "Our DFT code, HSE06 single point with band energies (18 atoms, 36 k-points, bands at 3 k-points): 2.1 min on 16 vCPUs (AMD EPYC).", "Our DFT code, r²SCAN single point with band energies (18 atoms, 5×5×5 k-mesh, bands at 4 k-points): 15 s on 4 vCPUs (AMD EPYC).", "Our DFT code, r²SCAN DFPT Γ-point phonons, permittivity and Born charges with their ground state (18 atoms, 36 k-points, 128-point k-mesh for the field's response in a reduced basis): 4.1 min on 16 vCPUs (AMD EPYC).", "pydefect, finite-size charge corrections, 38 runs: 2 to 4 s each on 4 vCPUs, summing to 92 s.", "Its runs, timed or not, include those on the perfect crystal, and the semilocal search for the defect's structures."]}}